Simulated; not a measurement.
{"property": "core-level binding energies and their shifts (XPS)", "surface": "zinc-blende ZnS(110), with one H₂S for each top Zn, a third of them split into SH and H", "species": "What this step leaves on the surface.", "step": "First ligand exchange, on zinc-blende ZnS(110), with one H₂S for each top Zn, a third of them split into SH and H: WF₆ binds at S–H and loses F as HF", "equation": "S–H* + WF₆ → S–WF₅* + HF", "notation": "A star marks what is bound to the surface.", "molecules": ["WF₆, tungsten hexafluoride", "HF, hydrogen fluoride"], "structure_from": "r²SCAN+rVV10 in our DFT code relaxed it, after a search with a learned potential. In that functional the step's energy is +0.07 eV, where a negative one is downhill. That doesn't show that the step occurs, and the product may have lower forms.", "series": ["Core levels after a step on several surfaces: WF₆ binds at X–H and loses F as HF, changing the surface"], "slab": "The slab was cut from the bulk crystal, with 5 atomic layers and a bare, relaxed back. The lowest 2 are held. The top's arrangement is the lowest in DFT of several that annealing with the learned potential PET-MAD-S proposed. Here its cell has 30 Zn, 36 S, 11 H, W and 5 F in all, on 1.22 nm², which makes 0.82 of the added species per nm². Its whole H₂S molecules would probably leave at the temperatures of deposition. The clean face is metastable, as a rearranged form of a slab of 78 atoms lies about 0.1 eV lower in r²SCAN+rVV10.", "definition": "A binding energy is the energy that takes one electron out of that atom's core shell, with the other electrons relaxed and the nuclei held, as in the main line of an X-ray photoelectron spectrum (XPS). It counts from the clean face's vacuum level, with the substrate's own lines held where they are on the clean face, as spectra are aligned in practice. A measured spectrum counts from the sample's Fermi level, and so lies several eV lower, so it's the distances between the lines here, the substrate's included, that compare with one. A shift is this line less the other, so that a positive one is a higher binding energy. Its initial-state part is the change in the depth of the shell's Kohn–Sham level without a hole, and its final-state part is the rest, which is negative where the hole is better screened. Satellites, multiplets and vibrations are left out.", "method": "Plane-wave PAW DFT in VASP 6.6.1, in r²SCAN, HSE06 and PBEsol, all on that one structure, with a cutoff of 450 eV, real-space projectors, Gaussian smearing of 0.05 eV, a shifted 2×2 mesh, and the Coulomb kernel cut off across the vacuum. The PAW files are Zn, S_GW, H, W_sv_GW and F. Each energy is the difference of two self-consistent total energies, with and without the hole (ΔSCF). The hole is spherical and has no spin, and the rest of the core is frozen. The runs have no spin. The electron leaves the slab. Our own classical correction turns the thin slab, with a hole in every cell, into a thick solid with one hole. It treats the hole as a charge in a layered dielectric (after Komsa and Pasquarello, Phys. Rev. Lett. 110, 095505, 2013), whose permittivity is the slab's own answer to a field in r²SCAN. With a hole the bands' fillings are held, with few or no empty bands, so VASP's warnings of too few bands and of their order are expected. The energy is minimised until a step gains under 3 meV, or for at most 16 steps (twice, if those still gain over 30), in PBEsol from the ground state's orbitals, and then in each other functional from the last one's. That aims at the state which grows out of the ground state, though where the hole pulls an empty level down, electrons can drift into it. HSE06 took one point of that mesh, plus r²SCAN's change from there to the whole mesh. Charges are Bader's, from critic2, and count the hole's own. They're only a rough guide to a shift, since a hole makes its atom's basin swell, and the border between two atoms of one element moves easily. So a species' gain of Bader electrons overstates what the hole draws from the slab, most of all where its atom is bonded to the surface. A bond here is a distance within about 0.4 Å of the sum of two covalent radii.", "scale": "The calculation gives only differences, so each functional is made to match one measured line of each element, which no shift depends on: W 4f7/2 at 31.4 eV from the Fermi level in tungsten (as given by the X-Ray Data Booklet), with HSE06 made to match r²SCAN on a smaller cell of it; F 1s at 694.31 eV in HF gas (as given by Beach, 1985); S 2p3/2 at 170.2 eV in H2S gas (as given by Jolly, 1980); Zn 2p3/2 at 1021.8 eV from the Fermi level in zinc (as given by the X-Ray Data Booklet), with HSE06 made to match r²SCAN on ZnMe2 gas instead. ", "known_errors": "Our lab check was on bare and ended faces of Si, Ge, diamond and SiC, small organic molecules on Si and Ge, and bare III–V faces. r²SCAN missed 31 measured shifts between two lines of one element in one sample by 0.12 eV on average, or 25% of their mean size (HSE06 by 0.12 eV and PBEsol by 0.14 eV), and by 0.6 at most, and had the right sign in 24 of the 25 of 0.2 eV or more. It missed 6 distances between lines of unlike elements by 0.17 eV on average, or 0.06% (HSE06 by 0.16 eV and PBEsol by 0.24 eV), and by 0.3 at most. In a change of those from one species or surface to another it missed by 0.23 eV, or 25% of the changes' mean size. That met our own marks. It had no case like this one, with such a species on this sort of substrate, so these values' errors may be larger. A transition metal's own line in a compound is less sure: r²SCAN missed 6 measured shifts of Ti, Cr, Fe and Co between gases by 0.45 eV on average, or 18% (HSE06 by 0.30 eV). The scale of W and Zn is set in a metallic crystal, and carries over to other materials less well. On such scales r²SCAN's binding energies of gases were off from measurements by -0.1 to +0.1 eV for Sn, -1.2 to -0.3 eV for Ti, -1.1 to -0.3 eV for Cr, +0.3 to +0.4 eV for Fe and +0.2 to +0.9 eV for Co (at most 0.3%), and no other element was tested. A distance between such a line and another element's has that error too, and shifts between like compounds should be surer. On the molecules by which we chose the PAW files, r²SCAN's shifts differed on average from those of all-electron PySCF, whose whole core relaxes, by 0.07 eV for W (1%; 4 molecules; 0.03 eV in the final-state part alone), 0.03 eV for F (3%; 8 molecules; 0.01 eV in the final-state part alone), 0.29 eV for S (6%; 6 molecules; 0.05 eV in the final-state part alone) and 0.14 eV for Zn (6%; 3 molecules; 0.29 eV in the final-state part alone). In tests on a few insulators and semiconductors, a line moved by 0.03 eV on average and 0.16 at most with the holes twice as far apart, at the same coverage (21 holes, in PBEsol); by 0.03 eV on average and 0.10 at most with a thicker slab (9 holes, in PBEsol); by 0.01 eV on average and 0.08 at most with a finer k-mesh (15 holes, in PBEsol); by 0.03 eV on average and 0.13 at most with a cutoff of 600 eV and exact projectors (9 holes, in r²SCAN). Between our thin slabs of one compound, the distance of the substrate's own lines from each other varies by up to about 0.4 eV (0.7 in SrTiO₃). No shift of a surface species from a free molecule was checked against measurements, and such a one also has the error of the face's vacuum level. The lines are for this coverage, and include the field of the species in the other cells. In three PBEsol tests outside metals, a quarter of the coverage moved a line by 0.14 to 0.37 eV, or 14 to 27% of the species' change to the vacuum level. A line also depends on its structure: bonds 0.02 Å shorter moved one molecule's Hf 4f by 0.22 eV.", "substrate": {"about": "Its own lines are of a hole on one atom near the clean slab's middle, which is only 6 Å under its outermost atoms, moved by their initial-state shifts to the mean of that element's atoms there.", "binding_energy_eV": {"Zn 2p3/2": {"r²SCAN": 1026.57, "HSE06": 1026.63, "PBEsol": 1026.46}, "S 2p3/2": {"r²SCAN": 166.37, "HSE06": 166.36, "PBEsol": 166.47}}, "electronic_permittivity_in_the_slab's_middle_in_r²SCAN": 5.5, "change_of_the_vacuum_level_from_the_clean_face's_in_r²SCAN_eV": 0.95}, "lines": [{"line": "W 4f7/2", "atom": "W1", "which_is": "W in F5W, bonded to 5 F, and to S of the surface", "atoms_like_it_with_itself": 1, "bond_lengths_ang": {"F": [1.85, 1.86, 1.86, 1.88, 1.89], "surface S": [2.26]}, "height_over_the_clean_face's_outermost_heavy_atom_ang": 1.7, "binding_energy_eV": {"r²SCAN": null, "HSE06": null, "PBEsol": null}}, {"line": "F 1s", "atom": "F2", "which_is": "F in F5W, bonded to W", "atoms_like_it_with_itself": 1, "bond_lengths_ang": {"W": [1.88]}, "height_over_the_clean_face's_outermost_heavy_atom_ang": 3.2, "doubt": "Its energy was slow to settle, probably as electrons drifted into a level that the hole pulls down. So every functional's value may include some or all of that transfer, and a measured line may be split, or lie higher. ", "binding_energy_eV": {"r²SCAN": 689.14, "HSE06": 689.22, "PBEsol": 689.16}, "shifts": [{"from": "free WF6's F bonded to W", "eV": {"r²SCAN": -4.25, "HSE06": -4.23, "PBEsol": -4.18}, "initial-state_part_in_r²SCAN_eV": -2.29, "final-state_part_in_r²SCAN_eV": -1.96}], "in_r²SCAN": {"bader_charge_without_and_with_the_hole_e": [-0.6, 0.05], "species'_gain_of_bader_electrons_with_the_hole": 0.53, "correction_for_the_hole's_images_already_included_eV": 2.96}}, {"line": "F 1s", "atom": "F3", "which_is": "F in F5W, bonded to W", "atoms_like_it_with_itself": 4, "bond_lengths_ang": {"W": [1.86]}, "height_over_the_clean_face's_outermost_heavy_atom_ang": 2.4, "doubt": "Its energy was slow to settle, probably as electrons drifted into a level that the hole pulls down. So every functional's value may include some or all of that transfer, and a measured line may be split, or lie higher. ", "binding_energy_eV": {"r²SCAN": 689.99, "HSE06": 690.04, "PBEsol": 689.95}, "shifts": [{"from": "free WF6's F bonded to W", "eV": {"r²SCAN": -3.41, "HSE06": -3.41, "PBEsol": -3.39}, "initial-state_part_in_r²SCAN_eV": -1.64, "final-state_part_in_r²SCAN_eV": -1.77}], "in_r²SCAN": {"bader_charge_without_and_with_the_hole_e": [-0.61, 0.04], "species'_gain_of_bader_electrons_with_the_hole": 0.38, "range_of_the_like_atoms'_initial-state_shifts_from_this_one_eV": [-0.01, 0.21], "correction_for_the_hole's_images_already_included_eV": 2.94}}, {"line": "S 2p3/2", "atom": "S4", "which_is": "surface S bonded to Zn, and to W of the species", "atoms_like_it_with_itself": 1, "bond_lengths_ang": {"Zn": [2.35], "species W": [2.26]}, "hydrogen_bonds": ["accepted from S, 2.64 Å from the H", "accepted from S, 2.48 Å from the H"], "height_over_the_clean_face's_outermost_heavy_atom_ang": -0.2, "doubt": "Its energy was slow to settle, probably as electrons drifted into a level that the hole pulls down. So every functional's value may include some or all of that transfer, and a measured line may be split, or lie higher. ", "binding_energy_eV": {"r²SCAN": 166.62, "HSE06": 166.75, "PBEsol": 166.68}, "shifts": [{"from": "the substrate's own line", "eV": {"r²SCAN": 0.26, "HSE06": 0.39, "PBEsol": 0.2}, "initial-state_part_in_r²SCAN_eV": -0.03, "final-state_part_in_r²SCAN_eV": 0.29}], "in_r²SCAN": {"bader_charge_without_and_with_the_hole_e": [-0.79, -0.5], "correction_for_the_hole's_images_already_included_eV": 2.78}}], "agreement_of_the_functionals": {"shifts_whose_sign_they_agree_on": 3, "shifts_whose_sign_they_disagree_on": 0, "their_mean_span": "0.09 eV, or 4% of the shifts' mean size"}, "clean_face's_top_atoms'_binding_energies_in_r²SCAN_eV": ["S bonded to 2 H and Zn, 0.1 Å deep: 168.48", "S bonded to H and Zn, 0.0 Å deep: 166.49", "S bonded to H and 3 Zn, 2.2 Å deep: 167.68", "S bonded to 3 Zn, 1.9 Å deep: 166.10", "S bonded to 4 Zn, 3.8 Å deep: 166.49"], "structure": {"about": "In Å, with z along the outward normal. The atoms with lines are numbered, and the rest of the species and the slab's nearest atoms follow.", "cell_ang": [[11.391, 0.0, 0.0], [0.0, 10.739, 0.0], [0.0, 0.0, 23.0]], "atoms": ["W1 0.00 0.00 0.00", "F2 0.13 -1.09 1.52", "F3 1.37 1.04 0.71", "S4 -0.13 1.16 -1.93", "F -1.36 -1.17 -0.50", "F -1.21 1.07 0.89", "F 1.33 -1.13 -0.71", "H 2.93 0.39 -1.18", "Zn -0.17 -0.29 -3.79", "H 1.78 -2.29 -2.79", "H -2.60 1.20 -1.70", "H -1.74 3.05 -2.84", "S 1.89 -1.49 -3.88", "S -1.90 -1.73 -3.64", "H 2.97 2.02 -2.34", "H -3.27 -3.19 -2.35", "H 2.57 -4.14 -1.77", "S -3.90 0.82 -1.69", "S 0.13 -4.28 -1.79", "S 3.87 1.11 -1.83"]}, "run_times": ["the ground state of a slab in VASP, in PBEsol and then r²SCAN, with its answer to a field (83 atoms): 1,252 s on 16 vCPUs (Intel Xeon).", "the ground state of a slab in VASP, in PBEsol and then r²SCAN and then HSE06 (83 atoms): 2,382 s on 16 vCPUs (Intel Xeon).", "a core hole of a slab in VASP, in PBEsol and then r²SCAN, 4 runs (83 atoms): 458 to 719 s each on 16 vCPUs (AMD EPYC, Intel Xeon).", "a core hole of a slab in VASP, in PBEsol and then r²SCAN and then HSE06, 4 runs (83 atoms): 1,441 to 2,040 s each on 16 vCPUs (AMD EPYC, Intel Xeon)."]}